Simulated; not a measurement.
{"formula": "ZnC2O4·2H2O", "space_group": "C2/c", "property": "electric field gradients and quadrupole couplings", "method": {"name": "r²SCAN+rVV10", "program": "dft", "known_error": "In our tests on 74 crystals, 83 quadrupole couplings of various elements lay typically 10% from the measured ones, and within 25% four times in five, though small ones can be far off."}, "notes": ["The gradients are for atoms at rest. Vzz is the tensor's principal value of largest size. A coupling is the size of eQVzz/h, for the isotope's tabulated quadrupole moment Q (Stone, IAEA, INDC(NDS)-0833, 2021). A site's number counts its element's sites in the structure's order.", "Our tests had no ²H. Where water or a CH₃, NH₃ or NH₄ group turns, a measured coupling is an average, and can be far smaller.", "The remaining notes are on the crystal's structure and ground state.", "The gap in r²SCAN+rVV10 is typically 20 to 30% too narrow, by our tests."], "caution": "Some of these results are doubtful; see the notes after them.", "values": {"sites": {"Zn": {"Vzz_1e21_V_per_m2": 3.45, "asymmetry": 0.64, "Vzz_axis": "at 50° to its shortest bond (to O)", "isotope": "67Zn", "quadrupole_coupling_size_MHz": 10.2, "highest_NQR_line_MHz": 2.86}, "H1": {"Vzz_1e21_V_per_m2": 3.48, "asymmetry": 0.09, "isotope": "2H", "quadrupole_coupling_size_MHz": 0.24, "highest_NQR_line_MHz": 0.186}, "H2": {"Vzz_1e21_V_per_m2": 3.46, "asymmetry": 0.09, "isotope": "2H", "quadrupole_coupling_size_MHz": 0.239, "highest_NQR_line_MHz": 0.185}, "C": {"Vzz_1e21_V_per_m2": 3.61, "asymmetry": 0.29}, "O1": {"Vzz_1e21_V_per_m2": -10.7, "asymmetry": 0.76, "isotope": "17O", "quadrupole_coupling_size_MHz": 6.6, "highest_NQR_line_MHz": 1.82}, "O2": {"Vzz_1e21_V_per_m2": -10.5, "asymmetry": 0.75, "isotope": "17O", "quadrupole_coupling_size_MHz": 6.51, "highest_NQR_line_MHz": 1.79}, "O3": {"Vzz_1e21_V_per_m2": -12.1, "asymmetry": 0.85, "isotope": "17O", "quadrupole_coupling_size_MHz": 7.5, "highest_NQR_line_MHz": 2.03}}}, "structure": {"cell": {"a": 11.032, "b": 5.413, "c": 9.4, "beta": 124.39}, "sites": [["Zn", "4e", 0, 0.0595, 0.25], ["H", "8f", 0.1687, 0.1533, 0.1446], ["H", "8f", 0.2309, 0.378, 0.6525], ["C", "8f", 0.0511, 0.4388, 0.8502], ["O", "8f", 0.0886, 0.2325, 0.9233], ["O", "8f", 0.0884, 0.3548, 0.4242], ["O", "8f", 0.1854, 0.052, 0.2404]], "relaxed_in": "r²SCAN+rVV10", "starting_structure": "a measured one from the Crystallography Open Database"}, "ground_state": {"method": "r²SCAN+rVV10", "program": "dft", "energy_above_hull_meV_per_atom": 36, "magnetic_order": "none"}, "notes_on_the_results": {"notes": ["Where the asymmetry is near 1, Vzz's sign and axis say little.", "The remaining notes are on the crystal's structure and ground state.", "Its volume ends 7% smaller and its cell's a ends 6% shorter than in the measured structure from which it began. The calculation leaves out thermal and zero-point expansion."]}, "run_times": {"this_property": ["r²SCAN+rVV10 single point with electric field gradients (26 atoms, 196 k-points): 10 s on 16 vCPUs (AMD EPYC)."]}}